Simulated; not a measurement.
{"formula": "Rb3Na3MnBr8", "space_group": "R-3m", "property": "effective masses", "method": {"name": "r²SCAN+U+rVV10 without spin–orbit coupling or phonons, as the bare bands' conductivity masses, averaged over each edge's carriers at 300 K", "program": "The DFT code and BoltzTraP2 26.3.1"}, "notes": ["A carrier's mass is the harmonic mean over directions.", "The distance to the next band is the least at one k-point, among the states within 0.1 eV of the edge.", "A density-of-states mass is that of one band with both spins which would hold as many carriers.", "The moments are held in their order, which a real crystal may have lost at 300 K. Another order, even of nearly the same energy, can halve or double a heavy mass.", "These masses can depend strongly on the U, and with the same U two codes differed by a quarter in one of our tests. Real carriers in such a crystal may hop as small polarons, which are left out.", "Coordinates of k are in the reciprocal axes of the conventional cell.", "The remaining notes are on the crystal's structure and ground state.", "In our tests on five chlorides and bromides, the gap in r²SCAN with a U was up to 1.5 eV too narrow.", "r²SCAN+U+rVV10 can choose the wrong magnetic order, or give one to a crystal that really has none."], "caution": "Some of these results are doubtful; see the notes after them.", "values": {"electron_mass_mₑ": 0.4, "electron_masses_by_direction_mₑ": {"in the ab plane": 0.4, "along c": 0.39}, "electron_density_of_states_mass_mₑ": 0.25, "effective_density_of_conduction_states_at_300_K_per_cm3": 3.1e+18, "conduction_bottom_at": "Γ", "distance_to_the_next_conduction_band_of_its_spin_eV": 1.25, "distance_to_the_conduction_bottom_of_the_other_spin_eV": 0.3, "hole_mass_mₑ": 6.2, "hole_masses_by_direction_mₑ": {"in the ab plane": 4.6, "along c": 19}, "hole_density_of_states_mass_mₑ": 7.7, "effective_density_of_valence_states_at_300_K_per_cm3": 5.3e+20, "valence_top_at": "zone-boundary point k = (0, 0.5, 1)", "distance_to_the_next_valence_band_of_its_spin_eV": 0.0, "distance_to_the_valence_top_of_the_other_spin_eV": 0.59}, "structure": {"cell": {"a": 8.565, "c": 23.365}, "sites": [["Rb", "9d", 0.5, 0, 0.5], ["Na", "9e", 0.5, 0, 0], ["Mn", "3a", 0, 0, 0], ["Br", "6c", 0, 0, 0.2636], ["Br", "18h", 0.1537, 0.8463, 0.0651]], "relaxed_in": "r²SCAN+U+rVV10 (U = 1.7 eV on Mn)", "starting_structure": "a calculated one from the Alexandria database"}, "ground_state": {"method": "r²SCAN+U+rVV10", "program": "dft", "energy_above_hull_meV_per_atom": 43, "magnetic_order": "ferromagnetic", "kind_of_order_is_decided_in_this_method": false}, "notes_on_the_results": {"notes": ["The remaining notes are on the crystal's structure and ground state.", "The magnetic order is undecided, since the lowest states are too close to rank with confidence. The spins lie 8.6 Å or more apart and hardly couple, so they would be paramagnetic at all but the lowest temperatures.", "The gap depends on the order: in r²SCAN+U+rVV10 and on the same k-points, another state, with opposed spins and no net moment, has a gap that is 0.14 eV wider."], "on_the_method": {"known_error": "We have no test on magnets or on bands as narrow as its holes', whose masses depend strongly on the functional and the U, and whose real carriers often hop as small polarons."}}, "run_times": {"this_property": ["r²SCAN+U+rVV10 single point with band energies, 6 runs (15 atoms, 108 k-points, spin-polarised): from 13 s (bands at 1 k-point) to 89 s (bands at 320 k-points) on 16 vCPUs (Intel Xeon), summing to 4.5 min.", "BoltzTraP2, band interpolation and Boltzmann transport (15 atoms, 4 bands, 211 irreducible k-points): 3 s on 4 vCPUs (AMD EPYC).", "Together these used 73 vCPU-minutes."]}}